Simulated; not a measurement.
{"formula": "Ag2TeO3", "space_group": "P2_1/c", "property": "point defect", "of": {"defect": "Ag vacancy", "site": ["Ag", "4e", 0.2625, 0.7521, 0.8867]}, "method": {"name": "HSE06 supercell at one k-point, with the atoms held where r²SCAN left them after a search in PBEsol, and corrected for its size", "program": "VASP 6.6.1, with our DFT code for the band gap and the permittivities, and pydefect 0.10.1 for the correction", "known_error": "This sort of defect wasn't checked systematically, but donors' levels deeper than 0.1 eV were 0.3 eV from measured ones on average, and anion vacancies' 0.5 eV; it binds localised holes less deeply than our study in r²SCAN, by up to 2 eV in the widest gaps."}, "notes": ["Charges from +1 to −1 were calculated, in a supercell of 96 atoms whose images lie 11.8 Å apart. There, at one mean-value k-point, away from Γ, VASP relaxed twelve defect structures with PBEsol, and then, with r²SCAN, the best at each charge that the defect held. A relaxation stops, often at its first step in the second functional, once it is predicted to gain under 4 meV more in the first or 8 meV in the second, and that gain is counted. One that runs out of steps may have up to 50 meV left. The size correction (after Kumagai and Oba) uses a static permittivity of 10.0 to 13.6 by axis. Of two sites it is on the one that is lowest at a charge of −1, by 0.13 eV in PBEsol. Its other charges were started only there, and on another site its levels may differ.", "The remaining notes are on the crystal's structure and ground state.", "r²SCAN puts Cu's and Ag's filled d levels too high, so such a compound's gap is typically 0.8 to 1.5 eV too narrow, and can close."], "caution": "Some of these results are doubtful; see the notes after them.", "values": {"host_band_gap_eV": 3.12, "stable_charges": [0, -1], "further_charges_may_be_stable": true, "transition_levels": [{"charges": "0/-1", "above_valence_band_eV": 0.31, "below_conduction_band_eV": 2.8}]}, "structure": {"cell": {"a": 4.912, "b": 10.467, "c": 7.149, "beta": 93.43}, "sites": [["Ag", "4e", 0.2635, 0.0737, 0.3861], ["Ag", "4e", 0.2625, 0.7521, 0.8867], ["Te", "4e", 0.2427, 0.0978, 0.8642], ["O", "4e", 0.1409, 0.611, 0.6277], ["O", "4e", 0.2424, 0.531, 0.1799], ["O", "4e", 0.2753, 0.2377, 0.6997]], "relaxed_in": "r²SCAN", "starting_structure": "a measured one from the Crystallography Open Database"}, "ground_state": {"method": "r²SCAN", "program": "our DFT code", "energy_above_hull_meV_per_atom": 32, "magnetic_order": "none"}, "notes_on_the_results": {"notes": ["VASP then ran HSE06 on two of the defect's structures and on the perfect cell, with the atoms held. Those are the states that were stable in r²SCAN or might become so, and the hybrid hasn't tested any other charge. The valence-band top is the perfect cell's highest level, moved by r²SCAN's step from its k-point to the true top, and the gap of 3.1 eV is HSE06's by our DFT code. These values leave out spin–orbit coupling, which narrows the ground state's gap by 0.03 eV.", "As the Fermi level rises through the gap, the defect's charge goes from 0 to −1. (0/−1) lies 0.31 eV above the valence-band top and 2.80 eV below the conduction-band bottom. No positive state was found to be stable in the gap (but no starting structure put a second hole into the first one's distortion).", "Counting from the valence-band top, the study from r²SCAN's energies, in the same gap, has (0/−1) at 0.61 eV. That study's energy at a charge of 0 isn't plain r²SCAN's, whose self-interaction tends to spread a carrier. The trapped hole's energy is taken from its orbital, as calculated in the same structure without that carrier.", "At a charge of −1, its 5 nearest O (at first 2.35 to 2.71 Å away) move by up to 0.3 Å outwards. At a charge of 0, with one unpaired electron and 41% of the atoms' spin on one Ag, its 5 nearest O (at first 2.35 to 2.71 Å away) move by up to 0.3 Å outwards.", "With self-interaction taken out, the study in r²SCAN traps a hole 0.61 eV from the valence-band top, at a charge of 0. Methods can differ by half an eV or more on such a carrier, even on one structure.", "HSE06 often makes so wide a gap too narrow, by a few tenths of an eV or, in the widest, by over 2 eV, so levels may lie further from one edge or both than is given, and one just inside the true gap may be missed."]}, "run_times": {"this_property": ["Our DFT code, r²SCAN single point (24 atoms, 36 k-points): 12 s on 4 vCPUs (AMD EPYC 9R45).", "Our DFT code, HSE06 single point with band energies (24 atoms, 45 k-points, bands at 1 k-point): 5.6 min on 16 vCPUs (AMD EPYC).", "Our DFT code, r²SCAN single point with band energies (24 atoms, 72 k-points, bands at 4 k-points): 14 s on 16 vCPUs (AMD EPYC).", "Our DFT code, r²SCAN DFPT Γ-point phonons, permittivity and Born charges with their ground state (24 atoms, 48 k-points, further k-points of its own for the field's response): 2.0 min on 16 vCPUs (Intel Xeon).", "pydefect, finite-size charge corrections, 15 runs: 2 to 3 s each on 4 vCPUs (AMD EPYC), summing to 35 s.", "Its runs, timed or not, include those on the perfect crystal, and the semilocal search for the defect's structures."]}}